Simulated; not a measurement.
{"what": "The passage of one Hf atom through monolayer 1H-MoS₂ with O in place of one S of the upper face.", "series": ["Metals through monolayer 1H-MoS₂ with O in place of one S of the upper face (the metal changes)", "Hf through openings in monolayer 1H-MoS₂ (the opening changes)", "Hf through sheets with O in place of one chalcogen of the upper face (the sheet changes)"], "method": "Plane-wave PAW DFT in our DFT code, with a smooth cutoff about 540 eV, Gaussian smearing of 0.01 eV, a dipole correction and a search for lower electronic states at each minimum and top. Structures, and every value that names no other method, are from r²SCAN+rVV10 on Γ alone, at its own lattice constant. The values of HSE06+rVV10, rev-vdW-DF2, RPBE are single points at those structures, and not their own minima or saddles. HSE06's rVV10 has our DFT code's own fitted damping. RPBE has no dispersion. Each value under energies includes the change that r²SCAN+rVV10 gave on a Γ-centred 3×3 k-mesh. The periodic cell is neutral, with one guest, and the sheet free-standing, with no substrate, metal film or field. Energies are static, with no zero-point or thermal terms, and with collinear spin and no spin–orbit coupling.", "search": "The learned potential PET-MAD-S 1.6 proposed the structures: it dropped the atom on up to ten spots of each face (or of one, where they're alike) and put it at 16 random places in the sheet, all within 2.4 Å of the defect's middle, and relaxed 14 ways through, of which 3 had their minima relaxed in DFT. The minima and tops given here were then relaxed in r²SCAN+rVV10, with every atom free and the cell fixed, the tops by a climbing elastic band. The atom was also dropped into the widest channel in r²SCAN+rVV10 itself. The path is the lowest over all those hops, which may be joined through copies by symmetry. Hops that looked far lower than the highest weren't climbed. No path was tried on which the atom stays behind in place of one of the sheet's, so a lower route may exist.", "lab_check": "The barriers are unchecked, as we found no measured one for a metal's passage through a known opening. Against related measurements, mostly on supported sheets or bulk crystals, r²SCAN+rVV10 missed two of our marks. Taking a top under the free atom's energy plus 0.3 eV as passable, it gave 4 of 5 reported outcomes (3 of them inferred with DFT's help), but not the only one that was blocked, Au at bilayer silica. For K on graphene it gave a binding 46% (0.46 eV) stronger, and a height just over 7% lower, than those on graphite, against marks of 25% and 7%. It met our marks on 6 bond lengths in graphene's holes (1.2% off on average; 4 are EXAFS fits of N-doped carbon powders) and on adatoms' sites and magnetism (5 of 6 right, but not Co's site).", "known_errors": "The search can miss a lower path or minimum. A second one, with other random starts and twice the effort, moved 5 of 58 random cases' barriers by over 0.1 eV: one down by 0.4 eV (53%), and four up by 8 to 14%. Another learned potential led DFT to a barrier over 0.1 eV lower in 2 of 27 (by 4 to 5%), and to such a deeper minimum in 1 of 28 (by 7% of its binding). Cells about twice as large moved 10 barriers by 0.05 eV on average (1.5% of their mean, but 45% of the smallest), and their binding energies by up to 7%, though the cases that depend most on the k-mesh weren't among them. In 4 cases VASP, on the same structures, differed by up to 0.02 eV in the barrier (at most 8%) and up to 0.13 eV in the binding energy (29% of that one).", "definitions": "A minimum counts if the guest has pulled none of the sheet's atoms from its place and lies within 3.2 Å of the defect's axis, or else only where no other was found. A landing is the lowest such one that an atom dropped from that side relaxed into, which can lie within the sheet, or at which the proposed paths stopped at over 2.1 Å from the middle on that side, if the way from there has the same top. A barrier is the path's top over that landing, so it leaves out the energy to get away again afterwards. The binding energy is the free atom's and the empty sheet's, less that of the deepest minimum that counts, which needn't lie on the path. A height is over the sheet's middle plane, as that lies about the atom. The solid metal is hcp Hf.", "empty_sheet": {"cell": "Mo27S53O1", "unstrained_lattice_constant_A": 3.172, "faces_are_alike": false, "widest_straight_channel_radius_to_the_nuclei_A": 1.78, "cell_moment_muB": {"r²SCAN+rVV10": 0.0, "HSE06+rVV10": 0.0, "rev-vdW-DF2": 0.0, "RPBE": 0.0}, "highest_filled_and_lowest_empty_level_from_the_upper_vacuum_eV": {"r²SCAN+rVV10": [-6.13, -4.46], "HSE06+rVV10": [-6.46, -4.34]}, "about": "This is the lowest form that was found from starts near the plain cut. One whose atoms have hopped to other sites could be lower.", "largest_move_as_the_opening_relaxed_A": 0.18}, "free_atom_moment_muB": {"r²SCAN+rVV10": 2.0, "HSE06+rVV10": 2.0, "rev-vdW-DF2": 2.0, "RPBE": 2.0}, "outcome": "On the way from below the atom meets a trap, out of which it has to climb about 2.9 eV in r²SCAN+rVV10, more than the barrier from that side. In r²SCAN+rVV10 the cell's moment is 2 μB at the upper landing and 0 at the top, so the barrier assumes that the spin changes freely on the way.", "energies": {"barrier_from_above_eV": {"r²SCAN+rVV10": 2.77, "HSE06+rVV10": 2.19, "rev-vdW-DF2": 2.91, "RPBE": 3.1}, "barrier_from_below_eV": {"r²SCAN+rVV10": 1.09, "HSE06+rVV10": 0.21, "rev-vdW-DF2": 1.23, "RPBE": 1.67}, "binding_energy_eV": {"r²SCAN+rVV10": 4.49, "HSE06+rVV10": 4.64, "rev-vdW-DF2": 4.3, "RPBE": 3.39}, "top_over_the_free_atom_eV": {"r²SCAN+rVV10": -1.72, "HSE06+rVV10": -2.45, "rev-vdW-DF2": -1.39, "RPBE": -0.29}, "deepest_minimum_over_the_solid_metal_eV": {"r²SCAN+rVV10": 2.19}, "top_over_the_solid_metal_eV": {"r²SCAN+rVV10": 4.97}, "deepest_minimum_over_an_adatom_on_the_perfect_sheet_eV": {"r²SCAN+rVV10": -1.7, "HSE06+rVV10": -2.01, "rev-vdW-DF2": -1.68, "RPBE": -1.46}, "top_over_an_adatom_on_the_perfect_sheet_eV": {"r²SCAN+rVV10": 1.08, "HSE06+rVV10": 0.19, "rev-vdW-DF2": 1.22, "RPBE": 1.64}}, "agreement": {"barrier_from_above": "The 4 functionals span 0.91 eV (33% of r²SCAN+rVV10's value), and agree on the sign.", "binding_energy": "The 4 functionals span 1.25 eV (28% of r²SCAN+rVV10's value), and agree on the sign.", "top_over_the_free_atom": "The 4 functionals span 2.16 eV (126% of r²SCAN+rVV10's value), and agree on the sign."}, "rates": {"about": "log₁₀ of the passages a second of an atom at the upper landing, by Arrhenius's law with an assumed, and not calculated, attempt frequency of 10¹³ per second. It leaves out getting away on the far side, and the atom's leaving by easier ways.", "at_100_C": {"r²SCAN+rVV10": -24.4, "HSE06+rVV10": -16.6, "rev-vdW-DF2": -26.3, "RPBE": -28.9, "spread_in_decades": 12.3}, "at_400_C": {"r²SCAN+rVV10": -7.7, "HSE06+rVV10": -3.4, "rev-vdW-DF2": -8.8, "RPBE": -10.2, "spread_in_decades": 6.8}}, "landing_from_above": {"height_A": 2.24, "nearest_neighbours_A": {"O": [1.88], "S": [2.48, 2.48], "Mo": [2.65, 3.42, 3.42]}, "guest_hirshfeld_moment_muB": 0.48, "guest_bader_charge_e": 1.72, "sheet_bonds_opened": ["Mo–O from 2.06 to 3.17 Å"], "largest_move_of_a_sheet_atom_A": 0.78, "cell_moment_muB": {"r²SCAN+rVV10": 2.0, "HSE06+rVV10": 2.0, "rev-vdW-DF2": 2.0, "RPBE": 2.0}, "highest_filled_and_lowest_empty_level_from_the_upper_vacuum_eV": {"r²SCAN+rVV10": [-4.47, -4.09], "HSE06+rVV10": [-4.68, -3.92]}}, "landing_from_below": {"height_A": -3.17, "nearest_neighbours_A": {"S": [2.39, 2.45, 2.46], "Mo": [3.18]}, "guest_hirshfeld_moment_muB": 1.79, "guest_bader_charge_e": 1.23, "largest_move_of_a_sheet_atom_A": 0.18, "cell_moment_muB": {"r²SCAN+rVV10": 4.0, "HSE06+rVV10": 4.0, "rev-vdW-DF2": 4.0, "RPBE": 4.0}, "highest_filled_and_lowest_empty_level_from_the_upper_vacuum_eV": {"r²SCAN+rVV10": [-4.88, -4.51], "HSE06+rVV10": [-5.13, -4.41]}}, "top_of_the_path": {"height_A": 0.55, "nearest_neighbours_A": {"O": [1.93], "S": [2.45, 2.59, 2.59], "Mo": [2.54, 2.83, 2.84, 3.33, 3.34]}, "guest_hirshfeld_moment_muB": 0.0, "guest_bader_charge_e": 1.94, "sheet_bonds_opened": ["Mo–O from 2.06 to 4.46 Å", "Mo–S from 2.41 to 3.96 Å"], "sheet_bonds_made": ["Mo–S from 4.07 to 2.42 Å", "Mo–S from 4.02 to 2.44 Å"], "largest_move_of_a_sheet_atom_A": 1.83, "cell_moment_muB": {"r²SCAN+rVV10": 0.0, "HSE06+rVV10": 0.0, "rev-vdW-DF2": 0.0, "RPBE": 0.0}, "highest_filled_and_lowest_empty_level_from_the_upper_vacuum_eV": {"r²SCAN+rVV10": [-5.22, -4.65], "HSE06+rVV10": [-5.59, -4.43]}, "energy_of_bending_the_sheet_alone_eV": 8.48}, "lower_minimum_with_an_atom_of_the_sheet_out_of_its_place": {"under_the_deepest_that_counts_eV": 1.04, "height_A": 1.94, "from_the_axis_A": 0.81, "nearest_neighbours_A": {"O": [1.81], "S": [2.6, 2.6], "Mo": [2.74, 2.74, 3.21]}, "sheet_bonds_opened": ["Mo–O from 2.06 to 3.54 Å", "Mo–O from 2.06 to 3.54 Å"]}, "path": {"about": "From above to below, in r²SCAN+rVV10, without the finer mesh. Energies count from the landing from above, and the images' include the smearing's entropy.", "steps": [{"minimum_eV": 0.0, "height_A": 2.24, "nearest_neighbours_A": {"O": [1.88], "S": [2.48, 2.48], "Mo": [2.65, 3.42, 3.42]}}, {"hop": "climbed", "top_eV": 2.75, "images_height_A": [2.24, 1.35, 0.55, -0.2, -0.98, -1.41, -1.53, -2.07, -2.38], "images_eV": [0.0, 1.39, 2.75, 2.38, 2.71, 2.51, 1.75, 0.6, -0.14], "images_cell_moment_muB": [2.0, 0.0, 0.0, 0.0, 0.0, 0.0, 0.0, 0.0, 0.0], "its_dips_relaxed": [{"minimum_eV": 2.34, "height_A": -0.08, "nearest_neighbours_A": {"O": [1.99], "S": [2.39, 2.71, 2.71, 2.83, 2.83], "Mo": [2.46, 2.81, 2.81, 3.27, 3.27]}}]}, {"minimum_eV": -0.14, "height_A": -2.38, "nearest_neighbours_A": {"S": [2.22, 2.59, 2.59], "Mo": [2.85, 2.85, 3.35]}}, {"hop": "not climbed, as it looked far lower than the highest"}, {"minimum_eV": 1.71, "height_A": -3.17, "nearest_neighbours_A": {"S": [2.39, 2.45, 2.46], "Mo": [3.18]}}], "crosses_this_far_from_the_axis_A": 1.2, "higher_paths_tops_eV": [3.2, 3.37]}, "structures": {"about": "Cartesian positions in Å, from r²SCAN+rVV10, of the guest and of 24 of the sheet's atoms about its way.", "cell": [[14.276, 8.242, 0.0], [-14.276, 8.242, 0.0], [0.0, 0.0, 17.0]], "empty": ["Mo 3.16 -1.82 -0.02", "Mo 1.52 0.88 -0.08", "S 3.10 0.01 1.53", "S 3.17 0.01 -1.58", "S -4.75 2.74 1.57", "S -4.76 2.75 -1.55", "Mo -1.52 0.88 -0.08", "O 0.00 0.00 1.00", "S 0.00 0.00 -1.73", "Mo -3.17 3.65 0.00", "S -1.55 2.68 1.53", "S -1.60 2.74 -1.58", "Mo 0.00 3.64 -0.02", "S 1.55 2.68 1.53", "S 1.60 2.74 -1.58", "Mo -3.16 -1.82 -0.02", "S -1.54 -2.68 1.53", "S -1.57 -2.75 -1.58", "Mo 0.00 -1.75 -0.08", "S 1.54 -2.68 1.53", "S 1.57 -2.75 -1.58", "Mo -4.74 0.92 0.00", "S -3.10 0.01 1.53", "S -3.17 0.01 -1.58"], "landing_from_above": ["Hf -0.94 0.54 2.30", "Mo 3.19 -1.84 -0.02", "Mo 1.62 0.86 0.05", "S 3.24 -0.03 1.56", "S 3.16 0.01 -1.55", "S -4.78 2.76 1.49", "S -4.78 2.76 -1.62", "Mo -1.83 1.06 -0.14", "O 0.53 -0.30 1.48", "S -0.07 0.04 -1.44", "Mo -3.19 3.71 -0.06", "S -1.61 2.83 1.60", "S -1.57 2.87 -1.64", "Mo 0.01 3.67 0.02", "S 1.55 2.69 1.61", "S 1.59 2.70 -1.50", "Mo -3.18 -1.84 0.02", "S -1.55 -2.69 1.61", "S -1.55 -2.73 -1.50", "Mo 0.06 -1.83 0.05", "S 1.65 -2.80 1.56", "S 1.57 -2.75 -1.55", "Mo -4.81 0.91 -0.06", "S -3.25 -0.02 1.60", "S -3.27 -0.07 -1.64"], "landing_from_below": ["Hf -1.61 0.91 -3.27", "Mo 3.16 -1.82 -0.02", "Mo 1.54 0.88 -0.08", "S 3.10 0.01 1.53", "S 3.20 0.01 -1.58", "S -4.76 2.75 1.58", "S -4.79 2.76 -1.55", "Mo -1.51 0.86 -0.09", "O 0.01 0.00 0.95", "S 0.09 -0.05 -1.88", "Mo -3.20 3.65 0.01", "S -1.56 2.67 1.50", "S -1.61 2.75 -1.63", "Mo 0.02 3.64 -0.04", "S 1.56 2.68 1.52", "S 1.62 2.74 -1.60", "Mo -3.15 -1.83 -0.04", "S -1.54 -2.68 1.52", "S -1.57 -2.77 -1.60", "Mo 0.01 -1.77 -0.09", "S 1.54 -2.68 1.53", "S 1.59 -2.77 -1.59", "Mo -4.76 0.95 0.02", "S -3.10 0.01 1.50", "S -3.21 0.01 -1.65"], "top_of_the_path": ["Hf -0.99 0.56 0.62", "Mo 3.26 -1.88 -0.03", "Mo 1.77 0.82 0.04", "S 3.33 -0.09 1.57", "S 3.27 -0.04 -1.59", "S -4.73 2.73 1.45", "S -4.73 2.73 -1.63", "Mo -3.10 1.79 -0.08", "O 0.55 -0.32 1.36", "S 0.11 -0.07 -1.48", "Mo -3.15 4.18 -0.06", "S -1.62 2.88 1.59", "S -1.57 2.89 -1.53", "Mo 0.07 3.68 0.05", "S 1.62 2.67 1.60", "S 1.62 2.68 -1.50", "Mo -3.15 -1.90 0.05", "S -1.50 -2.74 1.60", "S -1.51 -2.74 -1.50", "Mo 0.18 -1.95 0.03", "S 1.74 -2.84 1.57", "S 1.67 -2.82 -1.59", "Mo -5.19 0.64 -0.06", "S -3.31 -0.04 1.59", "S -3.28 -0.09 -1.53"]}, "run_times": ["relaxation with r²SCAN+rVV10 in our DFT code (3 atoms): 6 s on 8 vCPUs (AMD EPYC).", "starting structures, relaxed by the learned potential PET-MAD-S 1.6 (81 atoms): 47 s on 4 vCPUs (AMD EPYC).", "r²SCAN+rVV10 relaxations in our DFT code, with searches for lower electronic states, 21 runs (81 to 82 atoms): 110 to 962 s each on 16 vCPUs (AMD EPYC, Intel Xeon, Intel Xeon 6975P-C).", "a search for resting places and paths, by the learned potential PET-MAD-S 1.6 (82 atoms): 2,027 s on 8 vCPUs (Intel Xeon).", "r²SCAN+rVV10 climbing elastic band in our DFT code, with a search for lower electronic states at its top, 5 runs (82 atoms): 704 to 8,236 s each on 16 vCPUs (AMD EPYC, Intel Xeon).", "single points in our DFT code, with searches for lower electronic states, by r²SCAN+rVV10, rev-vdW-DF2, RPBE, 5 runs (1 to 82 atoms): 83 to 2,269 s each on 16 vCPUs (AMD EPYC, Intel Xeon).", "HSE06+rVV10 single point in our DFT code, started from r²SCAN+rVV10's, with searches for lower electronic states, 3 runs (82 atoms): 1,998 to 3,140 s each on 16 vCPUs (AMD EPYC, Intel Xeon).", "single points in our DFT code, with searches for lower electronic states, by r²SCAN+rVV10 (81 atoms): 482 s on 16 vCPUs (Intel Xeon).", "HSE06+rVV10 single point in our DFT code, started from r²SCAN+rVV10's, with searches for lower electronic states, 2 runs (1 to 81 atoms): 14 to 45 s each on one H200.", "r²SCAN+rVV10 relaxation of the solid metal in our DFT code (2 atoms): 25 s on 8 vCPUs (AMD EPYC)."]}